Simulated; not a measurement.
{"formula": "ScHfZnAl", "space_group": "P4mm", "property": "plasma frequency and Fermi velocity", "method": {"name": "r²SCAN", "program": "The DFT code and BoltzTraP2 26.3.1", "known_error": "In our tests on 28 metals, its plasma frequencies missed the measured ones by 13% in the median and were mostly too high, most of all in the magnets Fe and FeSn, at 1.7 and 2.6 times the measured."}, "notes": ["BoltzTraP2 interpolated the bands from 1575 irreducible k-points. The sums over the Fermi surface are at 300 K, without spin–orbit coupling. The plasma frequency is Drude's, unscreened. All electrons are taken to have one mean free path λ, which isn't calculated. Correlations that make electrons heavier are left out.", "These are the figures of the magnetic order that is given, and can change much with that order."], "caution": "The crystal's structure or ground state is in some doubt; see the notes after the results.", "values": {"plasma_frequency_eV": 2.48, "rms_fermi_velocity_1e5_m_per_s": 3.45, "resistivity_times_mean_free_path_1e-16_ohm_m2": 31.0, "lowest_plasma_frequency_eV": 1.94, "highest_plasma_frequency_eV": 2.71, "resistivity_times_mean_free_path_along_best_axis_1e-16_ohm_m2": 27.2, "resistivity_times_mean_free_path_along_worst_axis_1e-16_ohm_m2": 43.5, "spin_polarisation_of_current_percent": -11}, "structure": {"cell": {"a": 3.257, "c": 6.927}, "sites": [["Sc", "1a", 0, 0, 0], ["Hf", "1a", 0, 0, 0.4832], ["Zn", "1b", 0.5, 0.5, 0.24], ["Al", "1b", 0.5, 0.5, 0.7385]], "relaxed_in": "r²SCAN", "starting_structure": "a calculated one from the Alexandria database"}, "ground_state": {"method": "r²SCAN", "program": "dft", "energy_above_hull_meV_per_atom": 74, "magnetic_order": "ferromagnetic", "kind_of_order_is_decided_in_this_method": false}, "notes_on_the_results": {"notes": ["The plasma frequency is 2.71 eV in the ab plane and 1.94 along c, with a root mean square of 2.48.", "The resistivity times λ is 27.2 × 10⁻¹⁶ Ω m² in the ab plane and 43.5 along c, with a harmonic mean of 31.0.", "The mean plasma frequency is 1.66 eV for the majority spin and 1.85 eV for the minority spin, which add in squares. In these sums the two spins have 0.23 and 0.13 states per eV and atom, with root-mean-square velocities of 2.88 and 4.27 × 10⁵ m/s. With one relaxation time, the current's spin polarisation is 11%, in favour of the minority spin.", "The remaining notes are on the crystal's structure and ground state.", "The magnetic order is undecided, since the lowest states are too close to rank with confidence. DFT often gives a metal weak moments that the real one lacks, so this one's may not be real."]}, "run_times": {"this_property": ["r²SCAN single point with band energies, 7 runs (4 atoms, 2,800 k-points, spin-polarised): from 16 s (bands at 105 k-points) to 26 s (bands at 1,575 k-points) on 16 vCPUs (AMD EPYC), summing to 2.1 min.", "BoltzTraP2, band interpolation and Boltzmann transport, 4 runs (4 atoms, 6 bands): from 4 s (105 irreducible k-points) to 24 s (1,575 irreducible k-points) on 4 vCPUs (AMD EPYC), summing to 39 s.", "Together these used 37 vCPU-minutes."]}}